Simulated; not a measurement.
{"formula": "Sr3ZnBi", "space_group": "C2/m", "property": "plasma frequency and Fermi velocity", "method": {"name": "r²SCAN+rVV10", "program": "The DFT code and BoltzTraP2 26.3.1", "known_error": "In our tests on 28 metals, its plasma frequencies missed the measured ones by 13% in the median and were mostly too high, most of all in the magnets Fe and FeSn, at 1.7 and 2.6 times the measured."}, "notes": ["BoltzTraP2 interpolated the bands from 431 irreducible k-points. The sums over the Fermi surface are at 300 K, without spin–orbit coupling. The plasma frequency is Drude's, unscreened. All electrons are taken to have one mean free path λ, which isn't calculated. Correlations that make electrons heavier are left out.", "These are the figures of the magnetic order that is given, and can change much with that order."], "caution": "The crystal's structure or ground state is in some doubt; see the notes after the results.", "values": {"plasma_frequency_eV": 1.72, "rms_fermi_velocity_1e5_m_per_s": 3.78, "resistivity_times_mean_free_path_1e-16_ohm_m2": 71.1, "lowest_plasma_frequency_eV": 0.44, "highest_plasma_frequency_eV": 2.63, "resistivity_times_mean_free_path_along_best_axis_1e-16_ohm_m2": 34.4, "resistivity_times_mean_free_path_along_worst_axis_1e-16_ohm_m2": 625}, "structure": {"cell": {"a": 17.623, "b": 4.551, "c": 9.396, "beta": 93.22}, "sites": [["Sr", "4i", 0.0455, 0, 0.1759], ["Sr", "4i", 0.2425, 0, 0.8155], ["Sr", "4i", 0.3932, 0, 0.4336], ["Zn", "4i", 0.2186, 0, 0.4572], ["Bi", "4i", 0.389, 0, 0.0716]], "relaxed_in": "r²SCAN+rVV10", "starting_structure": "a calculated one from the Alexandria database"}, "ground_state": {"method": "r²SCAN+rVV10", "program": "dft", "energy_above_hull_meV_per_atom": 95, "magnetic_order": "antiferromagnetic"}, "notes_on_the_results": {"notes": ["The plasma frequency is 2.63 eV along b, 1.31 at 2° from the normal to the bc plane and 0.44 at 2° from c, with a root mean square of 1.72. On their own k-mesh, these sums have 0.30 states per eV and atom at the Fermi level.", "The resistivity times λ is 34.4 × 10⁻¹⁶ Ω m² along b, 86.4 normal to the bc plane and 625 along c, with a harmonic mean of 71.1.", "The remaining notes are on the crystal's structure and ground state.", "Only some starts reach its moments, and DFT often gives such a metal moments that the real one lacks, so this one's may not be real."]}, "run_times": {"this_property": ["r²SCAN+rVV10 single point with band energies, 5 runs (10 atoms, 270 k-points, spin-polarised): from 1.8 min (bands at 58 k-points) to 3.8 min (bands at 431 k-points) on 16 vCPUs (Intel Xeon), summing to 15 min.", "BoltzTraP2, band interpolation and Boltzmann transport, 3 runs (10 atoms, 10 bands): from 2 s (58 irreducible k-points) to 3 s (431 irreducible k-points) on 4 vCPUs (AMD EPYC), summing to 7 s.", "Together these used 4.0 vCPU-hours."]}}